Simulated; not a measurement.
{"formula": "BaAuGa2", "space_group": "Cmcm", "property": "optical response and colour of a metal", "method": {"name": "r²SCAN", "program": "dft", "known_error": "In our tests on 21 metals, its reflectance near 633 nm missed the measured one by 4 percentage points in the median, but by 19 to 28 in copper, TiN and AuAl₂, and in an earlier test by 38 in VN."}, "notes": ["The spectrum is that of independent particles, without local fields or spin–orbit coupling. The free electrons' damping isn't calculated, but taken as 0.1 eV. The transitions between bands are smeared by 0.1 eV, and their lifetimes, which would smooth peaks and dips, are left out.", "A reflectance is a flat surface's at normal incidence, and the colour is that of its mirror reflection in daylight. They and ε are means over polarisations. The film is free-standing and has that mean ε, and the sunlight is AM1.5G. The sphere is far smaller than the wavelength, and a value for a range is a mean over photon energy. The dip is the lowest clear local minimum from 390 to 750 nm, and its place is only rough.", "r²SCAN puts the filled d bands of Au too high, so any transitions from them begin too low, in a true metal by some tenths of an eV.", "The lowest plasmon is taken as the first energy at which ε₁ rises through zero with an ε₂ under 2, or under 5 if that zero is sharp. The strongest peak of energy loss can lie far higher. Over 8 eV ε₁ often grazes zero, so the plasmon can be many eV wide, and another zero could have counted. Its energy hasn't been tested against measurement."], "structure": {"cell": {"a": 4.357, "b": 12.469, "c": 7.314}, "sites": [["Ba", "4c", 0, 0.0528, 0.25], ["Au", "4c", 0, 0.7767, 0.25], ["Ga", "8f", 0, 0.3305, 0.0629]], "relaxed_in": "r²SCAN", "starting_structure": "a calculated one from the Alexandria database"}, "values": {"unscreened_plasma_energy_of_free_electrons_eV": 4.28, "least_unscreened_plasma_energy_over_polarisations_eV": 3.38, "polarisation_of_plasmon_and_onset": "along a", "lowest_plasmon_eV": 11.13, "interband_onset_eV": null, "reflectance_percent": {"450 nm": 47, "550 nm": 48, "633 nm": 51, "650 nm": 52}, "permittivity_at_633_nm": {"ε1": -1.7, "ε2": 14}, "dip_in_reflectance": {"wavelength_nm": 420, "reflectance_percent": 45}, "interband_ε2": {"0.5 eV": 48, "0.75 eV": 30, "1 eV": 24, "1.25 eV": 20, "1.5 eV": 21, "2 eV": 14, "3 eV": 12, "5 eV": 4.7}, "plasmonic_quality_−ε1/ε2_at_633_nm": 0.12, "colour_CIELAB": {"L*": 75, "a*": 1, "b*": 2, "C*": 2}, "sunlight_absorbed_by_an_opaque_piece_percent": 44, "daylight_through_a_10_nm_film_percent": 30, "width_of_hyperbolic_range_eV": 0.0, "absorption_of_a_small_sphere_in_water_um2_per_um3": {"400 to 700 nm": 19, "700 to 1350 nm": 6.7}, "mean_interband_ε2_from_800_to_2500_nm": 26}, "ground_state": {"method": "r²SCAN", "program": "dft", "energy_above_hull_meV_per_atom": 65, "magnetic_order": "none"}, "notes_on_the_results": {"notes": ["The free electrons' plasma energy is 4.28 eV (4.9 along a, 3.4 along b and 4.4 along c). The plasmon is given for light polarised along a, where the crystal conducts best. That polarisation's ε₁ first rises through zero at 1.42 eV, but with an ε₂ of 20 that is too damped to count as a plasmon. The lowest zero that is sharp, or has little loss, is the plasmon at 11.13 eV.", "For light polarised along a, the ε₂ of the transitions between bands is already over 1 at 0.3 eV, the lowest energy that is looked at, so no onset is given. A clear window, in which it stays under 1 just above the plasmon, is looked for only where the plasmon lies under 5 eV.", "At 633 nm, depending on the polarisation, it reflects 48% along a, 52% along b and 53% along c, a contrast of 5 points.", "The absorption of a small sphere of it in water has no strong, clear peak between 0.5 and 5 eV, but rises to 111 μm² per μm³ by 5 eV. The sphere's plasmon needs ε₁ near −3.5 and a small ε₂.", "From 2.39 eV to 3.88 eV, ε₁ is negative for one polarisation and positive for another, and that is the widest of several such stretches. But to count as hyperbolic it has to be larger in size than ε₂ in both, and no such range is 0.05 eV wide. Within that stretch it comes nearest at 3.28 eV, where ε is −1.3 + 13i along a, 1.9 + 7.7i along b and −6.7 + 15i along c."]}, "run_times": {"this_property": ["r²SCAN single point with independent-particle optics (8 atoms, 300 k-points, 123 bands, k·p interpolation between the k-points): 92 s on 4 vCPUs (AMD EPYC)."]}}